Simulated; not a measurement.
{"formula": "Ga4As3N", "space_group": "P-43m", "property": "vacancy", "of": {"defect": "N vacancy", "charge": 0}, "method": {"name": "r²SCAN supercell, relaxed in a fixed cell", "program": "dft", "known_error": "In 25 pure metals the vacancy's energy was 0.3 eV from the measured one on average and up to 1.1 eV off; no alloy or metallic compound was checked, and of magnetic compounds only two oxides, whose O vacancies were 0.3 and 0.9 eV too high."}, "notes": ["It is in a supercell of 48 atoms that repeats every 9.3 Å.", "Its cell was run without spin, so no moment was looked for. The defect shifts the Fermi level of so small a cell, so the energy can lie 0.5 eV above a lone defect's.", "In the compound the chemical potential of N is at most its element's, and wherever it is lower, the vacancy costs less by as much."], "caution": "The crystal's structure or ground state is in some doubt; see the notes after the results.", "structure": {"cell": {"a": 5.374}, "sites": [["Ga", "4e", 0.2226, 0.2226, 0.2226], ["As", "3c", 0, 0.5, 0.5], ["N", "1a", 0, 0, 0]], "relaxed_in": "r²SCAN", "starting_structure": "an ordered model of a disordered alloy, made by putting other elements into a structure from the Materials Project or the Crystallography Open Database and relaxing it with the learned potential PET-OMat"}, "values": {"formation_energy_with_its_atom_put_in_its_element_eV": 1.85, "the_same_with_no_atom_moved_eV": 2.41, "element_as": "N₂ molecules", "change_of_net_moment_muB": null}, "ground_state": {"method": "r²SCAN", "program": "dft", "energy_above_hull_meV_per_atom": 221, "magnetic_order": "none"}, "notes_on_the_results": {"notes": ["Relaxing moves the nearest atoms: 4 Ga by between 0.10 Å inwards and 0.95 Å outwards. The distances that shorten by 0.4 Å or more, to under 3.6 Å, are 1 Ga–Ga from 3.38 to 2.96 Å and 6 Ga–Ga from 4.22 to 3.55 Å.", "A learned potential (PET-OMat) gave DFT its first guess. It also pushed the atoms around this vacancy to look for other minima, and the lowest that it reached in that way led DFT to the same energy as another starting structure. From the undistorted crystal, DFT reached the same energy.", "The remaining notes are on the crystal's structure and ground state.", "The ground state's bands, in r²SCAN, touch or overlap only slightly, and that functional can close a real gap."]}, "run_times": {"this_property": ["The learned potential PET-OMat, relaxations of a supercell with a vacancy (47 atoms, 1 defect position): 30 s on 16 vCPUs (AMD EPYC).", "r²SCAN relaxation in a fixed cell, 4 runs (18 k-points): from 42 s (48 atoms, 5 steps) to 1.9 min (47 atoms, 12 steps) on 16 vCPUs (AMD EPYC), summing to 5.3 min.", "r²SCAN single point, 3 runs: from 27 s (47 atoms, 18 k-points) to 2.7 min (47 atoms, 192 k-points) on 16 vCPUs (AMD EPYC), summing to 3.8 min.", "r²SCAN single point (8 atoms, 108 k-points): 6 s on 4 vCPUs (AMD EPYC).", "Together these used 2.5 vCPU-hours.", "Its runs, timed or not, include those on the perfect crystal, but not any shared ones behind its element's energy."]}}